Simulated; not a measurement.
{"formula": "Rb3AuSn4", "space_group": "Pmmn", "property": "effective masses", "method": {"name": "r²SCAN without spin–orbit coupling or phonons, as the bare bands' conductivity masses, averaged over each edge's carriers at 300 K", "program": "The DFT code and BoltzTraP2 26.3.1", "known_error": "In our tests against HSE06 with spin–orbit coupling, r²SCAN's mean masses were 8% off for the electrons of 12 semiconductors and 13% off for the holes of nine, which were mostly too light."}, "notes": ["A carrier's mass is the harmonic mean over directions.", "The distance to the next band is the least at one k-point, among the states within 0.1 eV of the edge.", "Spin–orbit coupling on its heavy atoms can change the masses markedly.", "Spin–orbit coupling splits a degenerate valence top, and can make the holes' density-of-states mass lighter.", "Values are capped at 50 mₑ. A heavier mass is only rough, and the interpolation's noise can make it far too light.", "Coordinates of k are in the reciprocal axes of the conventional cell.", "The remaining notes are on the crystal's structure and ground state.", "In an intermetallic compound, boride, carbide or silicide of a transition metal, the gap in r²SCAN can be too wide as well as too narrow."], "caution": "Some of these results are doubtful; see the notes after them.", "values": {"electron_mass_mₑ": 0.47, "electron_masses_by_direction_mₑ": {"along c": 0.34, "along a": 0.39, "along b": 1.2}, "electron_density_of_states_mass_mₑ": 0.83, "effective_density_of_conduction_states_at_300_K_per_cm3": 1.9e+19, "conduction_bottom_at": "zone-boundary point k = (0.5, 0.5, 0)", "distance_to_the_next_conduction_band_eV": 0.0, "hole_mass_mₑ": 0.48, "hole_masses_by_direction_mₑ": {"along c": 0.19, "along a": 0.98, "along b": "over 50"}, "hole_density_of_states_mass_mₑ": 2.0, "effective_density_of_valence_states_at_300_K_per_cm3": 6.9e+19, "valence_top_at": "zone-boundary point k = (0.5, 0.5, 0.5)", "distance_to_the_next_valence_band_eV": 0.0}, "structure": {"origin_choice": 2, "cell": {"a": 7.263, "b": 13.219, "c": 6.625}, "sites": [["Rb", "2a", 0.25, 0.25, 0.0577], ["Rb", "4e", 0.25, 0.0075, 0.669], ["Au", "2b", 0.25, 0.75, 0.8137], ["Sn", "4e", 0.25, 0.6328, 0.1658], ["Sn", "4f", 0.5358, 0.25, 0.5394]], "relaxed_in": "r²SCAN", "starting_structure": "a calculated one from the Materials Project"}, "ground_state": {"method": "r²SCAN", "program": "dft", "energy_above_hull_meV_per_atom": 0, "magnetic_order": "none"}, "notes_on_the_results": {"notes": ["Two bands meet at the conduction bottom, to within 5 meV.", "Holes, whose edge lies at the zone-boundary point k = (0.5, 0.5, 0.5): 0.19 mₑ along c, 0.98 along a and 66 along b, with a harmonic mean of 0.48. Their density-of-states mass, with all bands and valleys, is 1.96 mₑ. Two bands meet at the edge, to within 5 meV.", "With spin–orbit coupling the valence top is at Γ, so the holes' masses may differ from these."]}, "run_times": {"this_property": ["r²SCAN single point with band energies, 6 runs (16 atoms, 48 k-points): from 13 s (bands at 27 k-points) to 53 s (bands at 320 k-points) on 16 vCPUs (AMD EPYC), summing to 3.5 min.", "BoltzTraP2, band interpolation and Boltzmann transport (16 atoms, 10 bands, 665 irreducible k-points): 9 s on 4 vCPUs (AMD EPYC).", "Together these used 57 vCPU-minutes."]}}